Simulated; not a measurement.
{"material": "amorphous SiO₂/largely crystalline HfO₂ with an oxide layer of Ti, at 10.9×10¹⁴ cations/cm²", "family": "thinner and thicker dipole layers between amorphous silica and largely crystalline hafnia", "design": {"dopant": "Ti", "codopant": null, "share": 50, "cations": 12}, "added_cations_1e14_per_cm2": {"Ti": 10.88}, "method": "Learned potentials made this structure. NEP89 quenched the two films, and PET-MAD relaxed them, and then, with every mass set to 25 u, melted the middle of the stack at 5000 K, held it at 3200 K for 4.5 ps, cooled it to 1400 K in 9 ps and then to 100 K, and relaxed it. r²SCAN at 500 eV (PAW, Γ point, dipole correction) then relaxed it for up to 12 steps, towards 0.12 eV/Å. Atoms tagged 0 stayed where the potentials put them, and those tagged 2 moved as one body. The undoped stacks' and crystalline oxides' values were calculated beforehand in the DFT code, with the same PAW files. A threshold shift is the vacuum step of a blank, which is the same stack with a layer of HfO₂, less this stack's. The blank's layer has as many cations as this one. What HSE06 adds to the blank is taken from a blank with eight. No cell was tested for whether bonds still join the silica to the hafnia.", "check_against_measurements": "At this dose the method failed its check. With La, Al and Y, mean shifts from the blank were 0.37 V off, where predicting no shift gives 0.29, though the three came out in the measured order. From the stack with no layer, which wasn't the check's zero, they were 0.20 V off. The measured values were interpolated or scaled from other doses, and the other elements and quantities are unchecked at this one. Measured with Ti alone, in other stacks: about +0.25 V for 1 nm of its oxide (Maeng et al., Applied Physics Letters 96, 082905, 2010).", "limits": "There is no silicon channel, gate metal or fixed charge, and the layer was put at the interface by hand. The potentials have no explicit long-range electrostatics. PET-MAD's energies favour large dipoles more than r²SCAN's do, so it probably exaggerates differences between layers. The slab's free faces can set its gap. The melt's height is fixed by an assumed volume for each oxide, which the added thickness mostly repeats.", "note": "This is one small glass. Its step scatters from glass to glass by 0.6 to 1.2 V, depending on the layer, so only the mean of many is a prediction. A state's shares are as the DFT code divides it among the atoms, and another division would give other shares.", "zero_of_the_shifts": "The blank only adds HfO₂ to HfO₂, which should shift nothing, yet its vacuum step lies 0.41 ± 0.05 V from that of the stack with no layer, for an unknown cause. So the zero of these shifts is unsure by about that much, and those from the blank were mostly more negative than the measured ones. This layer's mean shift is negative from the blank and positive from the stack with no layer, so the calculation doesn't show which way it moves a threshold.", "threshold_shift_of_all_cells_V": {"mean": -0.198, "standard_error": 0.073, "cells": 126, "mean_from_the_stack_with_no_layer": 0.211}, "r2SCAN": {"vacuum_step_hafnia_less_silica_eV": -1.754, "slab_gap_eV": 3.278, "highest_filled_state_shares": {"O": 0.95, "Si": 0.0, "Hf": 0.04, "Ti": 0.01}, "lowest_empty_state_shares": {"O": 0.19, "Si": 0.0, "Hf": 0.02, "Ti": 0.79}, "threshold_shift_V": -0.162, "largest_force_left_eV_per_angstrom": 0.449, "dopants": {"Ti": {"effective_coordination_number": 4.43, "oxygen_bond_angstrom": 1.863, "share_of_its_oxygens_on_Si": 0.24, "share_of_its_oxygens_on_Hf": 0.53}}, "Si_O_Si_bridges": 42, "oxygens_on_one_Si": 12, "O_O_bonds": 0}, "structure_from_the_learned_potentials": {"cell_angstrom": [10.5, 10.5, 30.0], "elements": "O Si Si Si O O O Si O O O Si Si O Si O Si Si Si O Si O O Si O O O Si Si O O O O O Si O O Si O O Si O O O O Si O O Si O O O O Si O Si O O O Si Si O O Si O O O O O O O O O O O O O O O Hf O O O Hf O O O Hf O O Hf O Hf O O O O Hf O O O Hf O O Hf O O Hf Hf Hf O O O Hf O Hf O O O O O Hf Hf Hf Hf O O O Hf Hf O O Hf O O O Hf Hf Hf O Hf O O O O O O Ti O O O O O Ti O Ti O O Ti Ti O O Ti O O O Ti O O O O Ti O Ti O O O Ti Ti Ti", "tags": "001111000001101110010001101001100011101001111100110101001111100011011110122121111112121212212111211222211221211221212212121221111222122211212221111111111111111111111111111111111111", "positions_angstrom": [[3.377, 3.662, 5.869], [4.443, 4.417, 6.852], [7.067, 6.43, 9.098], [5.113, 10.326, 20.384], [6.565, 8.856, 11.87], [2.538, 6.569, 10.501], [4.053, 10.207, 8.317], [3.452, 9.07, 7.314], [10.32, 10.194, 5.682], [0.429, 7.787, 6.965], [9.6, 4.135, 7.18], [4.951, 8.754, 11.944], [4.764, 0.315, 9.656], [0.727, 4.237, 5.225], [1.31, 5.464, 13.23], [4.325, 1.873, 9.94], [1.14, 7.173, 11.062], [1.226, 7.245, 8.314], [0.24, 4.218, 8.299], [2.898, 5.619, 12.9], [5.361, 7.169, 6.797], [0.87, 9.965, 8.137], [9.397, 2.346, 5.191], [7.731, 7.757, 11.683], [0.937, 1.06, 9.97], [4.699, 8.564, 6.41], [6.396, 0.331, 9.57], [9.644, 3.925, 5.593], [10.428, 0.563, 8.812], [9.079, 8.227, 12.441], [9.041, 0.005, 9.447], [4.219, 6.012, 6.73], [7.773, 5.666, 7.824], [6.551, 6.678, 5.805], [1.285, 2.094, 11.164], [0.997, 4.007, 13.834], [10.072, 3.954, 9.691], [0.819, 9.331, 6.637], [3.699, 3.296, 14.32], [2.749, 7.837, 8.152], [1.814, 3.294, 6.071], [7.927, 7.432, 10.076], [2.033, 1.682, 12.543], [4.373, 9.229, 13.38], [6.006, 4.163, 12.712], [3.639, 5.938, 11.492], [6.019, 4.172, 6.46], [0.948, 5.666, 8.41], [7.816, 0.759, 10.21], [7.982, 0.553, 11.809], [9.992, 1.498, 7.559], [7.248, 6.425, 12.461], [1.41, 1.772, 5.661], [3.71, 3.392, 9.845], [2.364, 9.515, 6.186], [7.235, 5.285, 6.315], [4.681, 7.161, 11.691], [2.166, 3.232, 10.38], [0.496, 7.759, 9.704], [9.165, 3.254, 10.801], [6.994, 4.999, 11.748], [4.112, 3.984, 8.377], [5.928, 7.349, 8.325], [10.37, 1.303, 5.977], [6.605, 5.271, 10.164], [0.474, 5.896, 11.876], [1.483, 3.366, 7.669], [8.076, 2.354, 10.008], [4.345, 9.79, 10.848], [8.432, 4.278, 11.754], [4.218, 4.573, 10.85], [8.346, 4.826, 5.198], [0.679, 2.066, 15.43], [3.318, 5.301, 22.991], [10.317, 0.05, 22.988], [8.494, 1.439, 21.098], [6.817, 7.828, 22.801], [4.988, 3.936, 20.903], [7.265, 1.893, 18.935], [3.232, 8.116, 20.76], [4.938, 6.671, 21.147], [1.628, 1.405, 21.125], [8.007, 2.19, 16.367], [10.318, 3.827, 24.377], [1.609, 6.911, 21.2], [8.566, 2.533, 24.748], [8.218, 4.429, 17.319], [1.567, 1.164, 23.271], [0.46, 4.748, 16.546], [5.067, 7.786, 24.756], [3.318, 3.826, 24.374], [10.354, 3.398, 18.687], [5.069, 1.163, 23.271], [6.448, 9.847, 19.582], [3.694, 7.385, 18.881], [9.344, 8.756, 18.591], [3.316, 2.575, 22.787], [10.262, 2.606, 20.543], [5.204, 1.317, 21.023], [1.571, 4.974, 24.808], [3.317, 0.048, 22.985], [8.567, 6.419, 23.288], [1.567, 2.533, 24.742], [7.092, 7.433, 15.803], [1.258, 4.741, 18.486], [8.568, 10.23, 24.805], [10.318, 5.303, 22.995], [6.927, 8.088, 20.761], [10.316, 9.083, 24.383], [8.509, 8.616, 16.616], [8.518, 6.668, 21.07], [5.068, 2.532, 24.743], [10.31, 2.578, 22.79], [8.477, 0.046, 19.289], [5.068, 4.972, 24.806], [10.276, 7.792, 20.513], [10.308, 7.83, 22.802], [8.565, 7.787, 24.763], [10.375, 6.076, 19.36], [6.816, 2.576, 22.788], [8.555, 3.986, 20.564], [8.567, 1.166, 23.273], [6.842, 2.88, 20.659], [5.07, 6.415, 23.284], [6.819, 3.825, 24.376], [7.798, 10.352, 17.334], [5.116, 9.102, 21.449], [6.108, 1.714, 14.407], [9.656, 3.299, 15.575], [3.318, 9.082, 24.38], [6.82, 5.302, 22.993], [1.569, 10.228, 24.802], [8.438, 5.462, 19.124], [5.066, 10.228, 24.803], [1.565, 7.787, 24.755], [8.569, 4.974, 24.809], [4.96, 5.549, 19.529], [3.124, 3.034, 20.669], [6.818, 9.081, 24.382], [5.222, 2.174, 17.066], [1.568, 6.416, 23.285], [6.818, 0.048, 22.988], [3.315, 7.826, 22.8], [10.408, 0.85, 19.32], [9.048, 5.26, 14.9], [9.021, 6.649, 17.146], [6.452, 4.264, 18.989], [8.877, 0.723, 13.374], [2.992, 1.821, 19.044], [10.073, 8.344, 15.419], [3.109, 0.913, 15.325], [1.425, 9.016, 19.937], [10.27, 2.46, 11.68], [5.472, 3.407, 14.291], [8.029, 10.181, 14.753], [7.64, 5.718, 15.918], [3.641, 10.002, 19.802], [0.911, 6.642, 14.306], [2.051, 2.41, 14.25], [2.565, 8.352, 17.636], [5.456, 10.03, 16.025], [1.375, 6.987, 17.365], [4.006, 9.806, 15.048], [8.628, 9.194, 20.894], [1.33, 8.323, 12.192], [6.233, 4.42, 15.716], [3.348, 1.81, 17.111], [2.561, 3.283, 16.984], [6.775, 6.761, 19.172], [8.89, 2.379, 13.959], [3.244, 8.424, 16.02], [0.107, 6.459, 16.025], [10.467, 10.319, 13.49], [1.734, 0.319, 19.394], [1.367, 3.945, 20.63], [3.239, 4.639, 19.135], [2.158, 10.261, 17.674], [6.881, 0.671, 15.74], [0.02, 8.531, 13.477], [6.806, 3.036, 17.485]]}, "structure_after_r2SCAN": {"cell_angstrom": [10.5, 10.5, 30.0], "elements": "O Si Si Si O O O Si O O O Si Si O Si O Si Si Si O Si O O Si O O O Si Si O O O O O Si O O Si O O Si O O O O Si O O Si O O O O Si O Si O O O Si Si O O Si O O O O O O O O O O O O O O O Hf O O O Hf O O O Hf O O Hf O Hf O O O O Hf O O O Hf O O Hf O O Hf Hf Hf O O O Hf O Hf O O O O O Hf Hf Hf Hf O O O Hf Hf O O Hf O O O Hf Hf Hf O Hf O O O O O O Ti O O O O O Ti O Ti O O Ti Ti O O Ti O O O Ti O O O O Ti O Ti O O O Ti Ti Ti", "tags": "001111000001101110010001101001100011101001111100110101001111100011011110122121111112121212212111211222211221211221212212121221111222122211212221111111111111111111111111111111111111", "positions_angstrom": [[3.377, 3.662, 5.869], [4.443, 4.417, 6.852], [7.067, 6.442, 9.086], [4.798, 10.424, 20.224], [6.524, 8.848, 11.896], [2.512, 6.626, 10.49], [4.053, 10.207, 8.317], [3.452, 9.07, 7.314], [10.32, 10.194, 5.682], [0.429, 7.787, 6.965], [9.6, 4.135, 7.18], [4.909, 8.809, 11.993], [4.742, 0.329, 9.651], [0.727, 4.237, 5.225], [1.206, 5.475, 13.17], [4.3, 1.886, 9.95], [1.1, 7.212, 11.032], [1.226, 7.245, 8.314], [0.24, 4.218, 8.299], [2.8, 5.581, 12.865], [5.361, 7.169, 6.797], [0.87, 9.965, 8.137], [9.397, 2.346, 5.191], [7.692, 7.762, 11.682], [0.94, 1.045, 9.97], [4.699, 8.564, 6.41], [6.367, 0.345, 9.51], [9.644, 3.925, 5.593], [10.428, 0.563, 8.812], [9.034, 8.262, 12.438], [9.03, 0.01, 9.425], [4.219, 6.012, 6.73], [7.773, 5.666, 7.824], [6.551, 6.678, 5.805], [1.254, 2.102, 11.142], [0.819, 4.032, 13.786], [10.056, 3.966, 9.686], [0.819, 9.331, 6.637], [3.523, 3.339, 14.312], [2.749, 7.837, 8.152], [1.814, 3.294, 6.071], [7.911, 7.444, 10.081], [1.984, 1.692, 12.53], [4.369, 9.402, 13.405], [5.933, 4.16, 12.618], [3.584, 5.977, 11.495], [6.019, 4.172, 6.46], [0.948, 5.666, 8.41], [7.785, 0.772, 10.14], [7.902, 0.532, 11.732], [9.992, 1.498, 7.559], [7.222, 6.417, 12.446], [1.41, 1.772, 5.661], [3.69, 3.41, 9.841], [2.364, 9.515, 6.186], [7.235, 5.285, 6.315], [4.589, 7.212, 11.809], [2.14, 3.243, 10.375], [0.461, 7.785, 9.674], [9.13, 3.257, 10.768], [6.962, 5.003, 11.712], [4.112, 3.984, 8.377], [5.928, 7.349, 8.325], [10.37, 1.303, 5.977], [6.576, 5.292, 10.141], [0.412, 5.924, 11.803], [1.483, 3.366, 7.669], [8.048, 2.366, 9.959], [4.335, 9.812, 10.851], [8.391, 4.271, 11.73], [4.167, 4.627, 10.823], [8.346, 4.826, 5.198], [0.503, 2.11, 15.399], [2.999, 5.408, 22.899], [9.998, 0.156, 22.896], [8.185, 1.52, 21.021], [6.498, 7.935, 22.709], [4.663, 4.026, 20.87], [7.055, 2.004, 18.846], [2.885, 8.276, 20.698], [4.651, 6.79, 21.084], [1.335, 1.549, 21.034], [7.858, 2.386, 16.297], [9.999, 3.934, 24.285], [1.333, 7.004, 21.086], [8.247, 2.64, 24.656], [7.784, 4.727, 17.308], [1.248, 1.27, 23.179], [0.106, 4.712, 16.543], [4.748, 7.892, 24.664], [2.999, 3.932, 24.282], [9.803, 3.792, 18.765], [4.75, 1.269, 23.179], [6.152, 9.95, 19.452], [3.398, 7.475, 18.842], [9.186, 8.895, 18.58], [2.997, 2.681, 22.695], [9.93, 2.755, 20.49], [4.872, 1.414, 20.884], [1.252, 5.08, 24.716], [2.998, 0.154, 22.893], [8.248, 6.526, 23.196], [1.248, 2.64, 24.65], [6.981, 7.632, 15.758], [0.977, 4.92, 18.43], [8.249, 10.336, 24.713], [9.999, 5.41, 22.903], [6.597, 8.173, 20.656], [9.997, 9.189, 24.291], [8.476, 8.731, 16.565], [8.244, 6.786, 21.0], [4.748, 2.638, 24.651], [9.991, 2.685, 22.698], [8.205, 0.159, 19.241], [4.749, 5.079, 24.714], [9.979, 7.969, 20.47], [9.989, 7.936, 22.71], [8.246, 7.893, 24.671], [10.132, 6.295, 19.293], [6.497, 2.683, 22.696], [8.199, 4.09, 20.683], [8.248, 1.273, 23.181], [6.52, 2.96, 20.595], [4.751, 6.521, 23.192], [6.5, 3.932, 24.284], [7.697, 10.477, 17.246], [4.784, 9.235, 21.325], [5.929, 1.808, 14.417], [9.496, 3.334, 15.381], [2.998, 9.188, 24.288], [6.5, 5.408, 22.901], [1.25, 10.335, 24.71], [8.283, 5.487, 19.185], [4.747, 10.335, 24.711], [1.246, 7.893, 24.663], [8.25, 5.081, 24.717], [4.69, 5.634, 19.506], [2.811, 3.11, 20.551], [6.499, 9.187, 24.29], [4.973, 2.511, 17.062], [1.249, 6.522, 23.193], [6.499, 0.155, 22.896], [2.996, 7.933, 22.708], [10.106, 1.067, 19.212], [8.88, 5.36, 14.831], [8.908, 6.774, 17.035], [6.157, 4.302, 18.996], [8.82, 0.698, 13.271], [2.546, 1.923, 18.82], [10.031, 8.397, 15.36], [2.912, 1.062, 15.438], [1.07, 9.365, 20.407], [10.226, 2.439, 11.639], [5.318, 3.494, 14.205], [7.946, 10.242, 14.674], [7.428, 5.889, 15.83], [3.335, 10.13, 19.613], [0.807, 6.645, 14.241], [1.905, 2.447, 14.212], [2.353, 8.244, 17.456], [5.34, 10.244, 16.057], [1.249, 6.802, 17.236], [3.92, 9.994, 15.059], [8.278, 9.308, 20.828], [1.297, 8.348, 12.171], [6.045, 4.606, 15.492], [3.146, 2.237, 17.011], [2.357, 3.715, 16.87], [6.499, 6.81, 19.13], [8.723, 2.361, 13.815], [3.116, 8.575, 15.884], [-0.14, 6.403, 15.873], [10.448, 10.37, 13.444], [1.375, 0.371, 19.326], [1.058, 4.042, 20.505], [2.95, 4.742, 19.118], [1.515, 9.798, 17.816], [6.84, 0.775, 15.667], [-0.008, 8.579, 13.449], [6.623, 3.205, 17.465]]}, "run_times": ["melt and quench of 2 cells with the learned potential PET-MAD, 64 runs (180 atoms): 2,387 to 5,662 s each on 4 vCPUs (AMD EPYC, Intel Xeon).", "r²SCAN relaxation, 128 runs (180 atoms): 97 to 650 s each on 16 vCPUs (AMD EPYC, Intel Xeon).", "HSE06 single point, 4 runs (180 atoms): 464 to 600 s each on 16 vCPUs (AMD EPYC)."]}